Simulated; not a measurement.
{"formula": "MgCr2O4", "space_group": "Cmcm", "property": "relaxed structure and ground state", "method": {"name": "vdW-DF3-opt2", "program": "VASP 6.6.1", "in_general": "The crystal is relaxed with density functional theory in VASP, a plane-wave PAW code, using vdW-DF3-opt2, a nonlocal van der Waals functional, with spin. DFT starts from a learned potential's guess (PET-MAD or PET-OMat) where that lies near the starting structure, and from the starting structure too where the guess goes far. A few collinear magnetic orders are tried wherever a moment survives, and the relaxation keeps the starting symmetry unless such an order lowers it. All this is at 0 K, for perfectly ordered crystals, without zero-point energy, spin–orbit coupling or a Hubbard U. VASP gives the energies, forces and stresses, and our own optimiser moves the atoms and the cell, with the stress corrected for the finite cutoff.", "caveats": ["This functional's exchange is a GGA's, which makes a magnetic insulator's gap far too narrow, or closes it. In our test rev-vdW-DF2 gave NiCl₂ 1.0 eV, where HSE06 gave 4.2."]}, "notes": ["This functional's exchange is a GGA's, which makes a magnetic insulator's gap far too narrow, or closes it. In our test rev-vdW-DF2 gave NiCl₂ 1.0 eV, where HSE06 gave 4.2."], "structure": {"cell": {"a": 2.801, "b": 9.547, "c": 9.704}, "sites": [["Mg", "4c", 0, 0.1132, 0.25], ["Cr", "8f", 0, 0.3667, 0.0723], ["O", "4a", 0, 0, 0], ["O", "4c", 0, 0.4603, 0.25], ["O", "8f", 0, 0.2733, 0.6148]], "relaxed_in": "vdW-DF3-opt2", "starting_structure": "a calculated one from the Materials Project", "before_relaxation": {"space_group": "Cmcm", "cell": {"a": 2.926, "b": 9.672, "c": 9.829}, "sites": [["Mg", "4c", 0, 0.1092, 0.25], ["Cr", "8f", 0, 0.3668, 0.0717], ["O", "4a", 0, 0, 0], ["O", "4c", 0, 0.4633, 0.25], ["O", "8f", 0, 0.2703, 0.6136]]}}, "values": {"volume_Å3_per_atom": 9.27, "density_g_per_cm3": 4.92, "formation_energy_eV_per_atom": -2.326, "band_gap_eV": 1.42, "least_direct_gap_eV": 1.49, "magnetic_order": "antiferromagnetic", "net_spin_moment_μB_per_formula_unit": 0.0, "largest_atomic_spin_moment_μB": 2.23}, "notes_on_the_results": {"notes": ["Relaxed MgCr₂O₄: space group Cmcm, 14 atoms in the primitive cell, 9.27 Å³ per atom, 4.92 g/cm³", "Neighbours: Mg has 8 O (2 at 2.02, 4 at 2.20 and 2 at 2.66 Å). Cr has 6 O (1 at 1.94, 2 at 1.98 and 3 at 2.02 Å) [CrO₆ octahedron, angles 84 to 97°]. O1 has 4 Cr at 2.02 Å and 2 Mg at 2.66 Å. O2 has 2 Cr at 1.94 Å and 2 Mg at 2.02 Å. O3 has 3 Cr (2 at 1.98 and 1 at 2.02 Å) and 2 Mg at 2.20 Å. The shortest Mg–Mg distance is 2.80 Å, Cr–Cr 2.80 Å and Mg–Cr 2.97 Å.", "Formation energy: −2.326 eV per atom, from hcp Mg (space group P6_3/mmc), antiferromagnetic bcc Cr (space group Im-3m) and O₂ molecules.", "Magnetism: antiferromagnetic, with no net moment. Spins are opposed in all of the Cr–Cr pairs at 2.80 Å and in none at 2.91 Å. The pairs that O bridges at over 140° are Cr–O–Cr at 4.04 Å (180°), all opposed. The moments within atomic spheres, whose radii are about 0.4 of each atom's shortest bond and so grow with it, are Cr ±2.23, O2 ±0.04 μB.", "This is the lowest state found from 14 collinear starts. On the structure relaxed from parallel spins, rougher runs with fewer k-points give the states these energies in meV per Cr, by the share of Cr–Cr pairs that are opposed: all at 2.88 Å, all at 2.90 Å, none at 3.43 Å and none at 4.09 Å, −108; this order (all at 2.88 Å, none at 2.90 Å, none at 3.43 Å and all at 4.09 Å), −105; all at 2.88 Å, all at 2.90 Å, all at 3.43 Å and none at 4.09 Å, −104; all at 2.88 Å, none at 2.90 Å, all at 3.43 Å and all at 4.09 Å, −102; parallel, 0. With each relaxed and with the full k-points, this state lies 135 meV per Cr below parallel spins. The order that is lowest in the list ends 2.7 meV per Cr above this one. The list leaves out further states, from −68 up.", "This order strains the crystal by up to 0.2% and shifts atoms by up to 0.02 Å, which is averaged out in the structure above.", "Band gap (vdW-DF3-opt2): 1.42 eV, indirect. The least direct gap is 1.49 eV. That is in the zone of the magnetic cell, which is twice as large as the crystal's primitive cell and folds its bands."]}, "run_times": {"this_calculation": ["VASP, vdW-DF3-opt2 single point, 10 runs (14 atoms): from 46 s (80 k-points, light settings) to 4.2 min (192 k-points, spin-polarised) on 16 vCPUs, summing to 19 min.", "VASP, vdW-DF3-opt2 single point, 11 runs (28 atoms, spin-polarised): from 2.1 min (40 k-points, light settings) to 9.6 min (90 k-points) on 32 vCPUs, summing to 49 min.", "The learned potential PET-OMat, finite-difference Hessian to precondition DFT's relaxation, 3 runs: from 11 s (14 atoms) to 16 s (28 atoms) on 4 vCPUs (AMD EPYC), summing to 41 s.", "VASP, vdW-DF3-opt2 relaxation (14 atoms, 80 k-points, spin-polarised, 4 steps): 7.2 min on 16 vCPUs (AMD EPYC).", "VASP, vdW-DF3-opt2 relaxation, 2 runs (28 atoms, 18 k-points, spin-polarised, 4 steps): 11 to 13 min each on 32 vCPUs.", "VASP, vdW-DF3-opt2 single point with band energies (28 atoms, 90 k-points, bands at 169 k-points, spin-polarised): 44 min on 32 vCPUs (AMD EPYC).", "Together these used 70 vCPU-hours."]}}